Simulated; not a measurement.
{"formula": "BaCd2P2", "space_group": "P-3m1", "property": "Bader charges", "method": {"name": "r²SCAN+rVV10, with Bader's analysis of the density", "program": "our DFT code", "known_error": "In our tests on over 100 crystals, our DFT code's and VASP's mean charges of an element differed by 0.01 e in the median, and by about 0.3 e at most, in perchlorates, where our DFT code's match a calculation with all the electrons."}, "notes": ["A Bader charge is not an oxidation state: in a salt it's usually smaller, and in an alloy it also counts how the atoms share the space.", "Our own script averages the atoms' charges, and gives any maximum of the density on a bond between two like atoms of a non-metal or metalloid to those atoms.", "The remaining notes are on the crystal's structure and ground state.", "The gap in r²SCAN+rVV10 is typically 20 to 30% too narrow, by our tests."], "values": {"mean_charges_e": {"Ba": 1.34, "Cd": 0.55, "P": -1.22}, "mean_basin_volumes_Å3": {"Ba": 26.6, "Cd": 21.2, "P": 28.9}}, "structure": {"cell": {"a": 4.401, "c": 7.554}, "sites": [["Ba", "1a", 0, 0, 0], ["Cd", "2d", "1/3", "2/3", 0.3696], ["P", "2d", "1/3", "2/3", 0.7335]], "relaxed_in": "r²SCAN+rVV10", "starting_structure": "a calculated one from the Materials Project"}, "ground_state": {"method": "r²SCAN+rVV10", "program": "our DFT code", "energy_above_hull_meV_per_atom": 0, "magnetic_order": "none"}, "run_times": {"this_property": ["Our DFT code, r²SCAN+rVV10 single point with Bader charges (5 atoms, 375 k-points): 8 s on 4 vCPUs (AMD EPYC)."]}}